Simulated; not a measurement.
{"formula": "RbSrBiBr6", "space_group": "P-31c", "property": "electric field gradients and quadrupole couplings", "method": {"name": "r²SCAN+rVV10", "program": "dft", "known_error": "In our tests on 74 crystals, 83 quadrupole couplings of various elements lay typically 10% from the measured ones, and within 25% four times in five, though small ones can be far off."}, "notes": ["The gradients are for atoms at rest. Vzz is the tensor's principal value of largest size. A coupling is the size of eQVzz/h, for the isotope's tabulated quadrupole moment Q (Stone, IAEA, INDC(NDS)-0833, 2021, and for Bi arXiv:2503.19488). The gradients are calculated with harder PAW data than usual, which can change the gradients at elements other than Bi by about a tenth.", "Spin–orbit coupling is left out, which can move the gradients at and beside Bi. In our tests it moved some heavy elements' by next to nothing, and Bi's in Bi₂Se₃ by over half.", "The remaining notes are on the crystal's structure and ground state.", "Without spin–orbit coupling, the gap in r²SCAN+rVV10 of a compound of Pb, Bi or Po can be far wider than the real one, as it is in PbTe and Bi₂Te₃.", "With spin–orbit coupling a gap in r²SCAN+rVV10 is usually too narrow, so it needn't be nearer the real one than the gap without."], "values": {"sites": {"Rb": {"Vzz_1e21_V_per_m2": 0.5, "asymmetry": 0.0, "isotope": "87Rb", "quadrupole_coupling_size_MHz": 1.63, "highest_NQR_line_MHz": 0.813}, "Sr": {"Vzz_1e21_V_per_m2": 1.29, "asymmetry": 0.0, "isotope": "87Sr", "quadrupole_coupling_size_MHz": 9.53, "highest_NQR_line_MHz": 1.59}, "Bi": {"Vzz_1e21_V_per_m2": -0.37, "asymmetry": 0.0, "Vzz_axis": "along c", "isotope": "209Bi", "quadrupole_coupling_size_MHz": 3.76, "highest_NQR_line_MHz": 0.627}, "Br": {"Vzz_1e21_V_per_m2": 20.0, "asymmetry": 0.36, "isotope": "79Br", "quadrupole_coupling_size_MHz": 150, "highest_NQR_line_MHz": 76.4}}}, "structure": {"cell": {"a": 7.692, "c": 13.911}, "sites": [["Rb", "2b", 0, 0, 0], ["Sr", "2c", "1/3", "2/3", 0.25], ["Bi", "2d", "2/3", "1/3", 0.25], ["Br", "12i", 0.0167, 0.38, 0.6294]], "relaxed_in": "r²SCAN+rVV10", "starting_structure": "a calculated one from the Alexandria database"}, "ground_state": {"method": "r²SCAN+rVV10", "program": "dft", "energy_above_hull_meV_per_atom": 38, "magnetic_order": "none"}, "notes_on_the_results": {"notes": ["By Löwdin's projections, Bi's p orbital along the axis of Vzz holds 0.66 electrons, and the two across it 0.66 each on average. These counts move charge from anions to cations, so they compare only between sites with like neighbours, and to about 0.03 electron. In our tests an imbalance of under 0.2 electron followed the gradient poorly."]}, "run_times": {"this_property": ["r²SCAN+rVV10 single point with electric field gradients (18 atoms, 75 k-points, 800 eV cutoff): 41 s on 16 vCPUs (Intel Xeon).", "r²SCAN+rVV10 single point (18 atoms, 75 k-points): 11 s on 16 vCPUs (Intel Xeon).", "Together these used 14 vCPU-minutes."]}}